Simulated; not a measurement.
{"material": "amorphous SiO₂/largely crystalline HfO₂ with an oxide layer of 75% Sr and 25% Ta", "family": "dipole layers between amorphous silica and largely crystalline hafnia", "design": {"dopant": "Sr", "codopant": "Ta", "share": 25}, "added_cations_1e14_per_cm2": {"Sr": 5.44, "Ta": 1.81}, "method": "Learned potentials made this structure. NEP89 quenched the two films, and PET-MAD relaxed them, and then, with every mass set to 25 u, melted the middle of the stack at 5000 K, held it at 3200 K for 4.5 ps, cooled it to 1400 K in 9 ps and then to 100 K, and relaxed it. r²SCAN at 500 eV (PAW, Γ point, dipole correction) then relaxed it for up to 12 steps, towards 0.12 eV/Å. Atoms tagged 0 stayed where the potentials put them, and those tagged 2 moved as one body. The undoped stacks' and crystalline oxides' values were calculated beforehand in the DFT code, with the same PAW files. A threshold shift is the vacuum step of a blank, which is the same stack with a layer of HfO₂, less this stack's.", "check_against_measurements": "This method missed its check: for six elements, differences between mean shifts were 0.32 V off, where 0.25 was allowed and predicting no change gives 0.44. That supports a large change's direction, and not its size. The other quantities are unchecked. Measured with Sr alone, in other stacks: the most negative of five caps of unknown dose (Kirsch et al., Applied Physics Letters, 2008), whose shifts were 0.25 to 0.6 V in size (Sivasubramani et al., VLSI Symposium 2007).", "limits": "There is no silicon channel, gate metal or fixed charge, and the layer was put at the interface by hand. The potentials have no explicit long-range electrostatics. PET-MAD's energies favour large dipoles more than r²SCAN's do, so it probably exaggerates differences between layers. The slab's free faces can set its gap. The melt's height is fixed by an assumed volume for each oxide, which the added thickness mostly repeats.", "note": "This is one small glass. Its step scatters from glass to glass by 0.6 to 1.2 V, depending on the layer, so only the mean of many is a prediction. A state's shares are as the DFT code divides it among the atoms, and another division would give other shares.", "zero_of_the_shifts": "The blank only adds HfO₂ to HfO₂, which should shift nothing, yet its vacuum step lies 0.26 ± 0.05 V from that of the stack with no layer, for an unknown cause. So the zero of these shifts is unsure by about that much, and those from the blank were mostly more negative than the measured ones.", "threshold_shift_of_all_cells_V": {"mean": -0.908, "standard_error": 0.078, "cells": 128, "mean_from_the_stack_with_no_layer": -0.643}, "r2SCAN": {"vacuum_step_hafnia_less_silica_eV": 0.615, "slab_gap_eV": 2.623, "highest_filled_state_shares": {"O": 0.95, "Si": 0.0, "Hf": 0.05, "Sr": 0.0, "Ta": 0.0}, "lowest_empty_state_shares": {"O": 0.57, "Si": 0.4, "Hf": 0.0, "Sr": 0.02, "Ta": 0.0}, "threshold_shift_V": -2.038, "largest_force_left_eV_per_angstrom": 0.086, "dopants": {"Sr": {"effective_coordination_number": 5.12, "oxygen_bond_angstrom": 2.487, "share_of_its_oxygens_on_Si": 0.67, "share_of_its_oxygens_on_Hf": 0.46}, "Ta": {"effective_coordination_number": 4.93, "oxygen_bond_angstrom": 1.942, "share_of_its_oxygens_on_Si": 0.36, "share_of_its_oxygens_on_Hf": 0.55}}, "Si_O_Si_bridges": 40, "oxygens_on_one_Si": 15, "O_O_bonds": 0}, "structure_from_the_learned_potentials": {"cell_angstrom": [10.5, 10.5, 29.0], "elements": "O O Si O O O O O O Si Si O Si Si Si O O O Si O O O Si O O O Si Si O O Si O O O Si O Si O O Si O O O O O Si O Si O Si Si O O Si Si Si O O O O O Si O O O O Si Si O O O O Hf Hf O Hf O O Hf O Hf O O Hf Hf O Hf O Hf O O O O O O Hf O O O O O Hf O Hf O O Hf Hf O O Hf O O O O O O O O O Hf O O O O Hf O O Hf Hf Hf O O Hf O Hf Hf O O O O O Hf O Sr O Sr O O Sr Ta O O O O O O O Sr O Ta Sr Sr", "tags": "1000010001111101010001000001111010010001110111011001110010010001001010101112121211112221212222111111221111212121222121221211221211112222222211221111111111111111111", "positions_angstrom": [[6.425, 6.635, 11.231], [2.27, 1.735, 8.217], [4.449, 5.534, 6.019], [8.019, 7.15, 5.026], [8.524, 3.012, 6.251], [0.712, 4.479, 10.296], [5.318, 6.712, 5.278], [0.569, 9.319, 8.467], [6.514, 10.289, 7.517], [2.907, 0.784, 9.412], [5.052, 6.858, 16.898], [5.841, 8.622, 9.57], [5.657, 5.199, 11.422], [0.426, 7.647, 11.912], [6.81, 8.898, 8.334], [5.777, 3.672, 14.778], [5.598, 1.404, 5.654], [8.333, 9.065, 8.98], [6.651, 0.181, 5.919], [6.735, 7.722, 7.224], [9.37, 0.597, 7.67], [0.249, 1.173, 12.719], [8.494, 4.187, 7.364], [1.124, 5.967, 8.142], [9.398, 8.479, 6.717], [2.342, 7.92, 6.995], [1.857, 1.486, 6.629], [10.016, 3.482, 9.91], [2.442, 0.223, 12.987], [3.832, 6.895, 15.746], [6.665, 3.204, 13.551], [7.057, 4.287, 8.064], [6.412, 1.81, 12.837], [2.818, 5.676, 5.925], [5.484, 4.293, 8.409], [2.793, 6.204, 10.174], [4.62, 2.615, 6.152], [8.17, 0.663, 5.482], [8.886, 5.684, 6.947], [5.865, 8.17, 11.119], [9.768, 7.01, 12.755], [6.627, 9.152, 12.11], [1.88, 10.378, 6.397], [9.174, 5.597, 15.504], [0.411, 9.252, 11.841], [1.27, 5.947, 9.711], [4.791, 5.529, 7.614], [3.292, 6.772, 11.622], [4.242, 8.094, 11.53], [1.972, 9.331, 7.63], [1.638, 6.504, 6.676], [9.263, 2.695, 10.975], [4.156, 1.213, 10.237], [9.187, 2.391, 15.12], [9.27, 1.555, 6.347], [6.573, 7.714, 5.604], [0.335, 7.062, 10.383], [0.367, 1.914, 6.07], [4.869, 4.063, 5.419], [6.643, 4.428, 12.418], [4.868, 2.918, 7.753], [9.285, 6.987, 6.065], [3.149, 9.836, 8.622], [5.345, 4.474, 10.016], [9.59, 3.572, 8.392], [6.321, 9.27, 5.132], [1.213, 0.168, 11.915], [9.541, 9.507, 7.973], [1.595, 0.623, 10.43], [3.066, 2.214, 5.832], [2.239, 3.339, 13.316], [0.346, 6.641, 5.674], [4.99, 1.619, 19.677], [8.618, 4.807, 19.928], [9.984, 0.565, 20.4], [3.116, 0.703, 22.436], [0.013, 8.682, 19.641], [8.366, 9.794, 21.958], [1.257, 7.031, 19.465], [6.614, 7.389, 23.971], [9.944, 9.981, 16.1], [1.363, 5.613, 15.372], [9.246, 10.388, 17.848], [8.55, 9.763, 19.628], [10.115, 5.95, 22.448], [3.112, 4.576, 23.921], [8.369, 3.286, 23.544], [4.815, 5.475, 17.773], [4.867, 8.537, 23.542], [6.635, 5.6, 20.313], [1.367, 7.066, 22.155], [4.864, 1.821, 22.151], [4.866, 7.068, 22.153], [3.114, 9.826, 23.904], [2.586, 7.508, 17.89], [8.509, 7.082, 17.078], [8.9, 0.804, 14.918], [0.974, 0.842, 15.792], [1.439, 1.813, 18.972], [10.073, 6.074, 20.374], [10.114, 7.388, 23.97], [3.116, 5.949, 22.448], [8.71, 5.196, 17.98], [1.416, 3.616, 19.903], [3.297, 0.443, 20.304], [9.923, 3.369, 19.988], [6.615, 5.953, 22.445], [0.017, 4.588, 16.767], [10.12, 2.136, 23.964], [4.308, 0.831, 17.967], [8.366, 8.54, 23.542], [0.168, 7.005, 17.339], [8.371, 4.545, 21.965], [1.37, 1.82, 22.146], [1.361, 9.792, 21.957], [6.667, 0.482, 20.146], [6.618, 9.832, 23.914], [2.982, 5.802, 20.297], [4.871, 9.793, 21.958], [10.12, 4.578, 23.922], [1.246, 10.321, 19.856], [3.116, 2.133, 23.971], [3.557, 3.197, 19.861], [1.923, 7.072, 12.456], [4.861, 4.542, 21.965], [4.865, 3.285, 23.546], [8.702, 8.477, 15.624], [6.616, 4.579, 23.916], [2.38, 1.49, 17.162], [4.791, 4.85, 19.752], [3.693, 9.274, 18.667], [6.025, 3.254, 19.112], [8.364, 7.069, 22.153], [10.118, 0.701, 22.438], [6.616, 2.139, 23.967], [1.366, 8.536, 23.542], [6.616, 0.703, 22.439], [3.118, 7.386, 23.974], [10.115, 9.83, 23.913], [8.367, 1.82, 22.151], [9.092, 2.962, 16.615], [0.134, 2.944, 14.654], [1.368, 3.285, 23.544], [1.366, 4.541, 21.962], [8.418, 0.613, 12.344], [1.055, 8.715, 15.368], [4.705, 0.371, 12.307], [6.561, 6.616, 16.251], [4.248, 5.578, 12.207], [7.721, 6.944, 13.944], [1.797, 7.268, 16.185], [8.245, 3.177, 14.02], [8.018, 8.067, 18.713], [1.125, 5.017, 18.537], [5.102, 8.211, 17.775], [3.299, 1.706, 15.213], [2.562, 8.527, 20.081], [2.005, 10.039, 17.89], [6.848, 3.99, 16.904], [1.754, 3.335, 16.728], [1.734, 1.774, 14.145], [3.515, 4.334, 15.177], [0.168, 4.791, 13.265]]}, "structure_after_r2SCAN": {"cell_angstrom": [10.5, 10.5, 29.0], "elements": "O O Si O O O O O O Si Si O Si Si Si O O O Si O O O Si O O O Si Si O O Si O O O Si O Si O O Si O O O O O Si O Si O Si Si O O Si Si Si O O O O O Si O O O O Si Si O O O O Hf Hf O Hf O O Hf O Hf O O Hf Hf O Hf O Hf O O O O O O Hf O O O O O Hf O Hf O O Hf Hf O O Hf O O O O O O O O O Hf O O O O Hf O O Hf Hf Hf O O Hf O Hf Hf O O O O O Hf O Sr O Sr O O Sr Ta O O O O O O O Sr O Ta Sr Sr", "tags": "1000010001111101010001000001111010010001110111011001110010010001001010101112121211112221212222111111221111212121222121221211221211112222222211221111111111111111111", "positions_angstrom": [[6.368, 6.651, 11.215], [2.27, 1.735, 8.217], [4.449, 5.534, 6.019], [8.019, 7.15, 5.026], [8.524, 3.012, 6.251], [0.653, 4.51, 10.307], [5.318, 6.712, 5.278], [0.569, 9.319, 8.467], [6.514, 10.289, 7.517], [2.872, 0.764, 9.444], [4.946, 6.654, 16.971], [5.822, 8.614, 9.544], [5.618, 5.211, 11.431], [0.348, 7.614, 11.92], [6.81, 8.898, 8.334], [5.688, 3.582, 14.777], [5.598, 1.404, 5.654], [8.33, 9.067, 8.969], [6.651, 0.181, 5.919], [6.735, 7.722, 7.224], [9.37, 0.597, 7.67], [0.169, 1.178, 12.686], [8.494, 4.187, 7.364], [1.124, 5.967, 8.142], [9.398, 8.479, 6.717], [2.342, 7.92, 6.995], [1.857, 1.486, 6.629], [9.965, 3.503, 9.93], [2.324, 0.15, 13.012], [3.729, 6.749, 15.823], [6.578, 3.175, 13.532], [7.057, 4.287, 8.064], [6.298, 1.846, 12.714], [2.818, 5.676, 5.925], [5.484, 4.293, 8.409], [2.751, 6.217, 10.16], [4.62, 2.615, 6.152], [8.17, 0.663, 5.482], [8.886, 5.684, 6.947], [5.804, 8.187, 11.106], [9.711, 6.915, 12.744], [6.538, 9.196, 12.08], [1.88, 10.378, 6.397], [9.109, 5.404, 15.503], [0.3, 9.223, 11.864], [1.225, 5.967, 9.719], [4.791, 5.529, 7.614], [3.239, 6.775, 11.616], [4.178, 8.102, 11.499], [1.972, 9.331, 7.63], [1.638, 6.504, 6.676], [9.166, 2.727, 10.964], [4.099, 1.194, 10.299], [9.071, 2.237, 15.117], [9.27, 1.555, 6.347], [6.573, 7.714, 5.604], [0.281, 7.088, 10.359], [0.367, 1.914, 6.07], [4.869, 4.063, 5.419], [6.597, 4.469, 12.463], [4.868, 2.918, 7.753], [9.285, 6.987, 6.065], [3.149, 9.836, 8.622], [5.347, 4.471, 10.013], [9.59, 3.572, 8.392], [6.321, 9.27, 5.132], [1.118, 0.139, 11.922], [9.541, 9.507, 7.973], [1.544, 0.556, 10.427], [3.066, 2.214, 5.832], [2.203, 3.248, 13.459], [0.346, 6.641, 5.674], [4.836, 1.383, 19.736], [8.483, 4.566, 19.976], [9.838, 0.327, 20.44], [2.973, 0.45, 22.482], [-0.109, 8.439, 19.662], [8.223, 9.542, 22.003], [1.137, 6.788, 19.543], [6.471, 7.136, 24.016], [9.791, 9.817, 16.123], [1.301, 5.43, 15.457], [9.103, 10.181, 17.874], [8.387, 9.57, 19.683], [9.972, 5.697, 22.493], [2.969, 4.323, 23.966], [8.226, 3.033, 23.589], [4.68, 5.242, 17.794], [4.724, 8.284, 23.587], [6.493, 5.338, 20.341], [1.224, 6.814, 22.2], [4.721, 1.568, 22.196], [4.723, 6.816, 22.198], [2.97, 9.574, 23.95], [2.466, 7.279, 17.975], [8.4, 6.9, 17.179], [8.789, 0.65, 14.885], [0.842, 0.658, 15.814], [1.301, 1.578, 19.0], [9.947, 5.818, 20.415], [9.971, 7.136, 24.016], [2.973, 5.697, 22.493], [8.588, 4.986, 18.013], [1.264, 3.365, 19.973], [3.155, 0.203, 20.341], [9.778, 3.126, 20.036], [6.472, 5.7, 22.49], [-0.091, 4.378, 16.805], [9.976, 1.883, 24.009], [4.174, 0.585, 18.021], [8.223, 8.287, 23.588], [0.054, 6.755, 17.398], [8.228, 4.292, 22.01], [1.227, 1.567, 22.191], [1.218, 9.539, 22.002], [6.536, 0.246, 20.172], [6.475, 9.579, 23.959], [2.845, 5.561, 20.34], [4.728, 9.54, 22.004], [9.977, 4.326, 23.967], [1.098, 10.073, 19.902], [2.973, 1.88, 24.016], [3.407, 2.956, 19.924], [1.864, 7.066, 12.439], [4.718, 4.29, 22.01], [4.722, 3.033, 23.591], [8.58, 8.283, 15.702], [6.473, 4.326, 23.961], [2.253, 1.233, 17.218], [4.647, 4.604, 19.804], [3.569, 9.041, 18.753], [5.846, 3.01, 19.116], [8.221, 6.816, 22.199], [9.975, 0.448, 22.483], [6.473, 1.886, 24.012], [1.223, 8.283, 23.587], [6.473, 0.45, 22.484], [2.975, 7.134, 24.019], [9.972, 9.577, 23.958], [8.224, 1.567, 22.196], [8.952, 2.762, 16.624], [0.017, 2.815, 14.687], [1.225, 3.032, 23.589], [1.223, 4.288, 22.008], [8.315, 0.638, 12.311], [0.905, 8.524, 15.437], [4.602, 0.349, 12.437], [6.461, 6.416, 16.332], [4.197, 5.582, 12.182], [7.682, 6.757, 14.033], [1.677, 7.097, 16.269], [8.147, 3.035, 14.007], [7.866, 7.858, 18.784], [1.005, 4.742, 18.571], [4.995, 7.984, 17.877], [3.223, 1.486, 15.278], [2.43, 8.294, 20.155], [1.881, 9.795, 17.931], [6.733, 3.772, 16.96], [1.638, 3.083, 16.712], [1.646, 1.67, 14.234], [3.44, 4.162, 15.393], [0.156, 4.733, 13.379]]}, "run_times": ["melt and quench of 2 cells with the learned potential PET-MAD, 64 runs (163 atoms): 2,571 to 5,003 s each on 4 vCPUs (AMD EPYC, Intel Xeon).", "r²SCAN relaxation, 128 runs (163 atoms): 130 to 856 s each on 16 vCPUs (AMD EPYC, Intel Xeon).", "HSE06 single point, 4 runs (163 atoms): 419 to 709 s each on 16 vCPUs (AMD EPYC, Intel Xeon)."]}